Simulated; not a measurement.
{"formula": "Sr5Cr5O14", "space_group": "R-3m", "property": "Bader charges", "method": {"name": "r²SCAN+U (U = 1 eV on Cr), with Bader's analysis of the density", "program": "our DFT code", "known_error": "In our tests on over 100 crystals, our DFT code's and VASP's mean charges of an element differed by 0.01 e in the median, and by about 0.3 e at most, in perchlorates, where our DFT code's match a calculation with all the electrons."}, "notes": ["Sites are numbered by element in the order of the structure's list, and are given only where an element's atoms differ by 0.05 e or more.", "A Bader charge is not an oxidation state: in a salt it's usually smaller, and in an alloy it also counts how the atoms share the space.", "Our own script averages the atoms' charges, and gives any maximum of the density on a bond between two like atoms of a non-metal or metalloid to those atoms.", "Electrons between the atoms, as in an electride, count as an atom's unless the density has a maximum there.", "The remaining notes are on the crystal's structure and ground state.", "r²SCAN+U can choose the wrong magnetic order, or give one to a crystal that really has none."], "caution": "The crystal's structure or ground state is in some doubt; see the notes after the results.", "structure": {"cell": {"a": 5.503, "c": 34.543}, "sites": [["Sr", "3a", 0, 0, 0], ["Sr", "6c", 0, 0, 0.1929], ["Sr", "6c", 0, 0, 0.4098], ["Cr", "3b", 0, 0, 0.5], ["Cr", "6c", 0, 0, 0.1015], ["Cr", "6c", 0, 0, 0.2901], ["O", "6c", 0, 0, 0.3389], ["O", "18h", 0.1643, 0.8357, 0.9369], ["O", "18h", 0.1663, 0.8337, 0.133]], "relaxed_in": "r²SCAN+U (U = 1 eV on Cr)", "starting_structure": "a calculated one from the Materials Cloud three-dimensional crystals database, as copied in the data set Massive Atomic Diversity"}, "values": {"mean_charges_e": {"Sr": 1.62, "Cr": 1.92, "O": -1.27}, "charges_of_unlike_sites_e": {"Sr1": 1.68, "Sr2": 1.61, "Sr3": 1.61, "Cr1": 1.92, "Cr2": 1.87, "Cr3": 1.98, "O1": -1.15, "O2": -1.24, "O3": -1.33}, "mean_basin_volumes_Å3": {"Sr": 15.9, "Cr": 7.6, "O": 13.2}}, "ground_state": {"method": "r²SCAN+U", "program": "our DFT code", "energy_above_hull_meV_per_atom": 19, "magnetic_order": "ferrimagnetic", "kind_of_order_is_decided_in_this_method": false}, "notes_on_the_results": {"notes": ["The remaining notes are on the crystal's structure and ground state.", "The ground state's Fermi level lies about 0.1 eV below a gap of about 1.8 eV, with 1 hole between them for every 24 atoms. A functional without exact exchange, or a high symmetry, can spread out a carrier that the real crystal traps.", "The crystal comes out as a metal with its U, which suits insulators: a U favours moments, and an order of charges or orbitals that would open a gap can be missed."]}, "run_times": {"this_property": ["Our DFT code, r²SCAN+U single point with Bader charges (24 atoms, 392 k-points, spin-polarised): 52 s on 16 vCPUs (AMD EPYC)."]}}